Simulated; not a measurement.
{"series": "desorption of a radical, as the site changes (reaction: Cl* → Cl(g); crystal: InAs; face: (001)-β2(2×4); cover of the other sites: none; other atom's group: nothing)", "what_changes": "the site", "about": "These values are gathered from the members' own records, and the series may have further members that aren't given here. A pair of members is compared in the methods that have both. The methods disagree on it if two put it in opposite orders, each by more than any stated margin, and it's otherwise too close to tell if one is within that margin. Signs are counted likewise. A percentage is null where the mean size is within the margin. Agreement between methods doesn't show that they're right.", "quantities": [{"quantity": "the desorption energy, in eV", "methods_and_checks": ["Plane-wave PAW DFT on slabs in the DFT code, with no zero-point terms. A learned potential proposed the structures, r²SCAN+rVV10 converged them, and any other method is a single point on those. Too few measurements were found to check this sort of step. Against the measured barrier to methyl's desorption from GaAs(001), whose face and coverage needn't be ours, r²SCAN+rVV10 was 0.37 eV too low (19% of its size). On the same structures the error was 0.26 eV (13%) in HSE06-D3(BJ), 0.36 eV (18%) in rev-vdW-DF2, 0.74 eV (38%) in RPBE. RPBE has no dispersion term, so can put a state that dispersion binds, as it does a large adsorbed molecule, far too high. The methods' agreement is therefore also counted without it."], "members": [{"member": "at a surface As atom", "r²SCAN+rVV10": 2.05, "HSE06-D3(BJ)": 2.04, "rev-vdW-DF2": 2.12, "RPBE": 1.8}, {"member": "at a surface In atom at the trench's edge", "r²SCAN+rVV10": 2.81, "HSE06-D3(BJ)": 2.76, "rev-vdW-DF2": 2.67, "RPBE": 2.35}], "agreement": {"margin": 0.03, "all methods but RPBE": {"on_each_member's_sign": {"agree": 2, "disagree": 0}, "on_each_pair's_order": {"agree": 1, "disagree": 0}}, "all methods": {"on_each_member's_sign": {"agree": 2, "disagree": 0}, "on_each_pair's_order": {"agree": 1, "disagree": 0}}, "HSE06-D3(BJ) against r²SCAN+rVV10": {"on_each_member's_sign": {"agree": 2, "disagree": 0}, "on_each_pair's_order": {"agree": 1, "disagree": 0}, "mean_difference": -0.03, "mean_absolute_difference_as_percent_of_the_mean_size": 1.2, "mean_absolute_difference_in_changes_between_members_as_percent_of_their_mean_size": 5.3}, "rev-vdW-DF2 against r²SCAN+rVV10": {"on_each_member's_sign": {"agree": 2, "disagree": 0}, "on_each_pair's_order": {"agree": 1, "disagree": 0}, "mean_difference": -0.035, "mean_absolute_difference_as_percent_of_the_mean_size": 4.3, "mean_absolute_difference_in_changes_between_members_as_percent_of_their_mean_size": 27.6}, "RPBE against r²SCAN+rVV10": {"on_each_member's_sign": {"agree": 2, "disagree": 0}, "on_each_pair's_order": {"agree": 1, "disagree": 0}, "mean_difference": -0.355, "mean_absolute_difference_as_percent_of_the_mean_size": 14.6, "mean_absolute_difference_in_changes_between_members_as_percent_of_their_mean_size": 27.6}}}]}